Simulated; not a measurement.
{"property": "hyperfine couplings of a paramagnetic defect, as ESR and ENDOR would see them", "host": "β-Ga₂O₃", "formula": "Ga2O3", "defect": "N on a site of O next to Zn on a site of Ga", "symbol": "N_O–Zn_Ga", "charge": 2, "spin_S": "1", "lies_on": "site 1 of Ga's 2 kinds (4 O at a mean 1.84 Å in the crystal) and site 1 of O's 3 kinds (3 Ga at a mean 1.91 Å in the crystal)", "method": "Every coupling is calculated by DFT, and not measured, in the plane-wave PAW program VASP 6.6.1 (a patched build), with the tensors as in Szász, Hornos, Marsman and Gali (Phys. Rev. B 88, 075202). Each is under its method's name: the screened hybrid HSE06; DD-PBE0, an unscreened hybrid with a share of 1/ε∞ = 0.265 of exact exchange (with ε∞ from r²SCAN in our DFT code); the meta-GGA r²SCAN; or the GGA PBEsol. With less exact exchange a trapped carrier tends to spread further. The cell has 170 sites, on r²SCAN's lattice from our DFT code, with the Γ point alone, a cutoff of 405 eV and the PAW files Ga_d_GW, N, O and Zn_GW. The starting structure and the spin came from an earlier search over sites, shapes and spins, in r²SCAN and HSE06 in our DFT code. HSE06 relaxed it at that spin, aiming at forces under 0.05 eV/Å. Each method was then made self-consistent at that one structure and spin, from HSE06's orbitals. The contact term includes VASP's perturbative term for the core's polarisation at N and O, which VASP finds with a GGA's potential in every method. It leaves out the frozen core's polarisation at Ga and Zn. The calculation is scalar-relativistic, with no spin–orbit coupling, and so has no g shift and no orbital term. It has no vibrations either. Nuclear spins, moments and abundances are from EasySpin's table, after Stone (IAEA INDC(NDS)-0658 and 0650). For Zn the quadrupole moment is from Stone's later table (INDC(NDS)-0833).", "lab_check": "For nuclei other than transition-metal guests' own, the method passed its check against 73 measured couplings of 45 centres: HSE06's median error in a coupling's size was 7%, with 65 within 30%. DD-PBE0's was 7%, r²SCAN's 10% and PBEsol's 19%. HSE06's median error in 16 measured quadrupole couplings' sizes was 8%, and 58 of 71 centres had the point group of their source's model. Signs weren't checked, and many of the measured values were read from abstracts or from others' tables. Another 8 measured centres have no finished calculation.", "known_error": "In tests in HSE06 on a few centres, the largest coupling of the atom with the most spin changed by up to 7% in a cell twice as large (5 centres, in SiC, AlN, Si₃N₄ and HfO₂), by up to 3% with a higher cutoff and finer grids (9 centres), and by under 1% when relaxed further (10). In the first two of those tests, weaker couplings changed by up to 11% and 6%. All of those were at the Γ point. For five more centres in smaller cells of InGaZnO₄, In₂O₃ and ZnO, three of them at a mean-value point, the higher cutoff and finer grids changed none by over 4%. In narrower gaps the spin reaches further, and the errors are larger: for Se⁺ in Si, in PBEsol, 512 sites on a mesh changed the nearest Si's coupling by about 20%, and a weaker one by over a factor of two. Each PAW file was tested on a few small radicals or free ions, against all-electron X2C in PySCF in the same functional, with the coupling's operator by our own code. Each isotope below has VASP's error in a for the worst test with s-like spin, and for the worst with pure p or d spin, whose a comes from polarisation alone, where there was such a test. Those errors are percentages of the all-electron HSE06 value, and a positive one lies on the side away from zero. With p or d spin, much of r²SCAN's and PBEsol's difference from HSE06 in a is this error in the core's treatment, so b and the atoms' spins compare the functionals more fairly. The field gradients weren't tested in that way. Quadrupole couplings of B, Zn, Ga, Ge and In may be somewhat off. Searching 61 defects again, with three times the random moves, found a lower state at 7 of their 183 stable charges (4%).", "definitions": "Couplings are for H = S·A·I, with the state's whole spin S, and include the sign of the isotope's magnetic moment. The isotropic part a is the contact term. The axial part b is half of the dipolar principal value of largest size, so an axial tensor has a + 2b along its axis and a − b across it. At g = 2, 28.0 MHz splits a line by 1 mT. Vzz is the electric field gradient's principal value of largest size, and η is |Vxx − Vyy|/|Vzz|. In the methods other than HSE06, b and Vzz are from the principal values whose axes lie nearest to HSE06's. An atom's spin is the net spin, in electrons, of all the space that is nearer to it than to any other atom, so a vacancy's is shared among its neighbours. The parts by angular momentum are those within its PAW sphere, which misses much of a diffuse orbital and can take in some of a neighbour's. Places are in Å from the defect's middle. They and the axes are in the Cartesian frame of the primitive cell below. A small v is a vacancy.", "notes": ["Another state, with S = 0, was relaxed too, and in HSE06 lies 0.07 eV above this one, which is too close to tell which is the ground state."], "structure_in_HSE06": {"in_words": "One N lies between the sites, with 1 O at 1.27 Å and 1 Zn at 2.20 Å. One Zn lies 0.37 Å from a 4-fold site of Ga, with 3 O at 1.85 to 1.91 Å and 1 N at 2.20 Å. A 3-fold site of O is empty, 1.06 Å from the N and 2.21 Å from the Zn. Those two atoms are 2.20 Å apart. Of the host's other atoms, these have drawn apart: O–Ga from 1.94 to 2.93 Å.", "atoms_as_element_x_y_z_spin": ["N 0.70 0.38 0.39 1.32", "Zn -0.64 -0.18 -1.26 0.04", "O 1.81 0.91 0.10 0.43", "O -1.58 -1.78 -1.15 0.00", "O -1.59 1.42 -1.17 0.02", "O 0.93 -0.22 -2.34 0.02", "Ga -0.46 -1.88 2.22 0.00", "Ga -0.48 1.51 2.20 0.02", "O -0.60 -0.18 3.33 0.01", "O -0.07 2.89 0.93 0.03"]}, "spin_on_all_atoms_by_element": {"HSE06": {"Ga": 0.05, "N": 1.32, "O": 0.58, "Zn": 0.04}, "DD-PBE0": {"Ga": 0.05, "N": 1.33, "O": 0.58, "Zn": 0.04}, "r²SCAN": {"Ga": 0.05, "N": 1.29, "O": 0.61, "Zn": 0.05}, "PBEsol": {"Ga": 0.07, "N": 1.21, "O": 0.67, "Zn": 0.06}}, "isotopes": {"¹⁴N": {"I": "1", "γ/2π_MHz/T": 3.078, "Q_barn": 0.02044, "natural_abundance_percent": 99.632, "tests_on_radicals": {"with s-like spin": {"all_electron_a_in_HSE06_MHz": 127, "VASP's_error_percent": {"HSE06": 2, "r²SCAN": 13, "PBEsol": 5}}, "with pure p spin": {"all_electron_a_in_HSE06_MHz": 26.2, "VASP's_error_percent": {"HSE06": 6, "r²SCAN": 67, "PBEsol": 22}}, "VASP's_error_in_b_in_HSE06_percent": 3}}, "⁶⁷Zn": {"I": "5/2", "γ/2π_MHz/T": 2.669, "Q_barn": 0.122, "natural_abundance_percent": 4.1, "tests_on_radicals": {"with s-like spin": {"all_electron_a_in_HSE06_MHz": 577, "VASP's_error_percent": {"HSE06": -2, "r²SCAN": -1, "PBEsol": 0}}, "VASP's_error_in_b_in_HSE06_percent": 3}}, "¹⁷O": {"I": "5/2", "γ/2π_MHz/T": -5.774, "Q_barn": -0.0256, "natural_abundance_percent": 0.038, "tests_on_radicals": {"with s-like spin": {"all_electron_a_in_HSE06_MHz": -275, "VASP's_error_percent": {"HSE06": 3, "r²SCAN": 15, "PBEsol": 6}}, "with pure p spin": {"all_electron_a_in_HSE06_MHz": -58.8, "VASP's_error_percent": {"HSE06": 5, "r²SCAN": 69, "PBEsol": 19}}, "VASP's_error_in_b_in_HSE06_percent": 2}}, "⁶⁹Ga": {"I": "3/2", "γ/2π_MHz/T": 10.248, "Q_barn": 0.171, "natural_abundance_percent": 60.108, "tests_on_radicals": {"with s-like spin": {"all_electron_a_in_HSE06_MHz": 1783, "VASP's_error_percent": {"HSE06": -1, "r²SCAN": -3, "PBEsol": 0}}, "with pure p spin": {"all_electron_a_in_HSE06_MHz": -310, "VASP's_error_percent": {"HSE06": 22, "r²SCAN": 31, "PBEsol": 5}}, "VASP's_error_in_b_in_HSE06_percent": -2}}}, "about_the_shells": "No symmetry was imposed on the runs. The approximate point group has those of the crystal's operations that keep the nearby atoms within 0.07 Å (0.2 Å in a flexible network, if its bonds match), and the main spins and their couplings within 15%, in HSE06 or on a mesh if one was run. Spins and tensors are averaged over it, since the supercell and its k-point often have less symmetry than the defect. Where they split like nuclei by more than that, the group found is too low. A shell is the nuclei of one element that lie about as far from the defect's middle and whose principal values match within about 5% of the largest, by symmetry or by chance. Its values are their mean, and its place, neighbours and axis are those of one of them. Only the defect's own atoms, those with the most spin and the most strongly coupled are given, and none that lies nearly as close to the defect's image in the next cell. The values are for one frozen structure, whose spin can be gathered on fewer atoms than ESR finds. A real centre that hops or tunnels between like distortions shows their average, and one on another of the host's sites may differ.", "approximate_point_group": "C1", "shells": [{"nucleus": "¹⁴N", "count": 1, "role": "the defect's own and the one with the most spin in HSE06", "place_Å": "0.70 0.38 0.39", "neighbours": "1 O at 1.27 Å and 1 Zn at 2.20 Å", "spin_on_each_atom": {"HSE06": 1.324, "DD-PBE0": 1.33, "r²SCAN": 1.291, "PBEsol": 1.205}, "spin_in_its_sphere_in_HSE06": {"s": 0.033, "p": 0.909}, "isotropic_a_MHz": {"HSE06": 23.3, "DD-PBE0": 23.6, "r²SCAN": 41.9, "PBEsol": 15.5}, "core's_part_of_a_in_HSE06_MHz": -36.7, "axial_b_MHz": {"HSE06": -19.1, "DD-PBE0": -19.2, "r²SCAN": -19.0, "PBEsol": -16.8}, "principal_values_in_HSE06_MHz": [44.3, 40.6, -15.0], "axis_of_b_in_HSE06": "0.89 0.41 -0.21", "quadrupole_coupling_eQVzz/h_MHz": {"HSE06": 2.0, "DD-PBE0": 1.98, "r²SCAN": 2.28, "PBEsol": 2.23}, "η_in_HSE06": 0.79}, {"nucleus": "⁶⁷Zn", "count": 1, "role": "the defect's own", "place_Å": "-0.64 -0.18 -1.26", "from_the_nearest_atom_with_the_most_spin_Å": 2.2, "neighbours": "3 O at 1.85 to 1.91 Å and 1 N at 2.20 Å", "spin_on_each_atom": {"HSE06": 0.041, "DD-PBE0": 0.041, "r²SCAN": 0.047, "PBEsol": 0.057}, "spin_in_its_sphere_in_HSE06": {"s": -0.002, "p": 0.012, "d": 0.025}, "isotropic_a_MHz": {"HSE06": -6.01, "DD-PBE0": -5.99, "r²SCAN": -7.51, "PBEsol": -3.15}, "axial_b_MHz": {"HSE06": 2.79, "DD-PBE0": 2.76, "r²SCAN": 3.06, "PBEsol": 3.26}, "principal_values_in_HSE06_MHz": [-9.44, -8.15, -0.44], "axis_of_b_in_HSE06": "0.62 0.17 0.77", "quadrupole_coupling_eQVzz/h_MHz": {"HSE06": 43.5, "DD-PBE0": 43.6, "r²SCAN": 43.3, "PBEsol": 42.2}, "η_in_HSE06": 0.25}, {"nucleus": "¹⁷O", "count": 1, "place_Å": "1.81 0.91 0.10", "from_the_nearest_atom_with_the_most_spin_Å": 1.27, "neighbours": "1 N at 1.27 Å and 1 Ga at 2.05 Å", "spin_on_each_atom": {"HSE06": 0.428, "DD-PBE0": 0.427, "r²SCAN": 0.422, "PBEsol": 0.432}, "spin_in_its_sphere_in_HSE06": {"s": 0.007, "p": 0.328}, "isotropic_a_MHz": {"HSE06": -21.6, "DD-PBE0": -22.0, "r²SCAN": -32.6, "PBEsol": -8.99}, "core's_part_of_a_in_HSE06_MHz": 30.9, "axial_b_MHz": {"HSE06": 19.4, "DD-PBE0": 19.4, "r²SCAN": 19.0, "PBEsol": 18.5}, "principal_values_in_HSE06_MHz": [-51.4, -30.6, 17.3], "axis_of_b_in_HSE06": "0.90 0.40 -0.17", "quadrupole_coupling_eQVzz/h_MHz": {"HSE06": -8.49, "DD-PBE0": -8.53, "r²SCAN": -8.47, "PBEsol": -7.74}, "η_in_HSE06": 0.41}, {"nucleus": "⁶⁹Ga", "count": 1, "place_Å": "2.91 1.30 1.79", "from_the_nearest_atom_with_the_most_spin_Å": 2.77, "neighbours": "4 O at 1.78 to 2.05 Å", "spin_on_each_atom": {"HSE06": 0.019, "DD-PBE0": 0.018, "r²SCAN": 0.02, "PBEsol": 0.023}, "spin_in_its_sphere_in_HSE06": {"s": 0.004, "p": 0.014, "d": 0.005}, "isotropic_a_MHz": {"HSE06": 33.7, "DD-PBE0": 33.2, "r²SCAN": 41.7, "PBEsol": 47.9}, "axial_b_MHz": {"HSE06": 5.6, "DD-PBE0": 5.56, "r²SCAN": 5.77, "PBEsol": 6.38}, "principal_values_in_HSE06_MHz": [44.9, 28.2, 28.1], "axis_of_b_in_HSE06": "0.56 0.10 0.82", "quadrupole_coupling_eQVzz/h_MHz": {"HSE06": 70.9, "DD-PBE0": 71.2, "r²SCAN": 68.1, "PBEsol": 66.8}, "η_in_HSE06": 0.21}, {"nucleus": "⁶⁹Ga", "count": 1, "place_Å": "-0.48 1.51 2.20", "from_the_nearest_atom_with_the_most_spin_Å": 2.44, "neighbours": "5 O at 1.89 to 2.04 Å", "spin_on_each_atom": {"HSE06": 0.018, "DD-PBE0": 0.018, "r²SCAN": 0.017, "PBEsol": 0.023}, "spin_in_its_sphere_in_HSE06": {"s": -0.001, "p": 0.004, "d": 0.008}, "isotropic_a_MHz": {"HSE06": -13.6, "DD-PBE0": -14.3, "r²SCAN": -9.92, "PBEsol": 9.29}, "axial_b_MHz": {"HSE06": 3.78, "DD-PBE0": 3.77, "r²SCAN": 3.73, "PBEsol": 4.2}, "principal_values_in_HSE06_MHz": [-17.5, -17.2, -6.04], "axis_of_b_in_HSE06": "-0.39 0.63 0.67", "quadrupole_coupling_eQVzz/h_MHz": {"HSE06": 24.1, "DD-PBE0": 24.3, "r²SCAN": 23.0, "PBEsol": 21.6}, "η_in_HSE06": 0.25}, {"nucleus": "⁶⁹Ga", "count": 1, "place_Å": "2.76 -0.38 -1.73", "from_the_nearest_atom_with_the_most_spin_Å": 3.05, "neighbours": "5 O at 1.89 to 2.05 Å", "spin_on_each_atom": {"HSE06": 0.008, "DD-PBE0": 0.008, "r²SCAN": 0.009, "PBEsol": 0.011}, "spin_in_its_sphere_in_HSE06": {"s": 0.001, "p": 0.003, "d": 0.002}, "isotropic_a_MHz": {"HSE06": 7.54, "DD-PBE0": 7.37, "r²SCAN": 9.84, "PBEsol": 13.9}, "axial_b_MHz": {"HSE06": 1.82, "DD-PBE0": 1.8, "r²SCAN": 1.94, "PBEsol": 2.15}, "principal_values_in_HSE06_MHz": [11.2, 5.79, 5.66], "axis_of_b_in_HSE06": "-0.41 0.54 0.73", "quadrupole_coupling_eQVzz/h_MHz": {"HSE06": 28.1, "DD-PBE0": 28.3, "r²SCAN": 27.3, "PBEsol": 26.6}, "η_in_HSE06": 0.79}, {"nucleus": "¹⁷O", "count": 1, "place_Å": "-1.59 1.42 -1.17", "from_the_nearest_atom_with_the_most_spin_Å": 2.96, "neighbours": "2 Ga at 1.81 to 1.89 Å and 1 Zn at 1.86 Å", "spin_on_each_atom": {"HSE06": 0.023, "DD-PBE0": 0.022, "r²SCAN": 0.027, "PBEsol": 0.033}, "spin_in_its_sphere_in_HSE06": {"s": 0.001, "p": 0.02}, "isotropic_a_MHz": {"HSE06": -4.89, "DD-PBE0": -4.88, "r²SCAN": -5.73, "PBEsol": -5.37}, "core's_part_of_a_in_HSE06_MHz": 1.58, "axial_b_MHz": {"HSE06": -2.27, "DD-PBE0": -2.23, "r²SCAN": -2.66, "PBEsol": -2.88}, "principal_values_in_HSE06_MHz": [-9.42, -2.68, -2.56], "axis_of_b_in_HSE06": "0.69 -0.50 0.53", "quadrupole_coupling_eQVzz/h_MHz": {"HSE06": 6.2, "DD-PBE0": 6.18, "r²SCAN": 6.07, "PBEsol": 6.13}, "η_in_HSE06": 0.39}, {"nucleus": "¹⁷O", "count": 1, "place_Å": "-0.07 2.89 0.93", "from_the_nearest_atom_with_the_most_spin_Å": 2.68, "neighbours": "3 Ga at 1.85 to 1.94 Å", "spin_on_each_atom": {"HSE06": 0.029, "DD-PBE0": 0.029, "r²SCAN": 0.032, "PBEsol": 0.036}, "spin_in_its_sphere_in_HSE06": {"s": 0.001, "p": 0.024}, "isotropic_a_MHz": {"HSE06": -4.18, "DD-PBE0": -4.16, "r²SCAN": -5.0, "PBEsol": -4.39}, "core's_part_of_a_in_HSE06_MHz": 1.96, "axial_b_MHz": {"HSE06": -2.57, "DD-PBE0": -2.55, "r²SCAN": -2.82, "PBEsol": -2.9}, "principal_values_in_HSE06_MHz": [-9.33, -1.68, -1.54], "axis_of_b_in_HSE06": "0.09 0.99 -0.05", "quadrupole_coupling_eQVzz/h_MHz": {"HSE06": 5.54, "DD-PBE0": 5.52, "r²SCAN": 5.4, "PBEsol": 5.47}, "η_in_HSE06": 0.43}], "zero_field_splitting": {"about": "It's for H = D(Sz² − S(S+1)/3) + E(Sx² − Sy²), and has only the electrons' magnetic dipole interaction, in one spin-polarised determinant. That leaves out spin–orbit coupling, which matters beside heavier atoms, or where two spins share one atom or a diatomic. It isn't corrected for spin contamination, which can change it by tens of per cent. A D or an E under about 150 MHz can be wholly the supercell's, and where E is near D/3, D's sign means little. Unless symmetry makes it zero, a small E beside a large D is rough, and is given only as a bound. It missed its check against 8 measured centres in diamond, SiC and h-BN: HSE06's median error in D's size was 42%, with 6 too large, and PBEsol's was 23%.", "D_MHz": {"HSE06": 37292, "DD-PBE0": 37673, "r²SCAN": 37050, "PBEsol": 29446}, "size_of_E_MHz": {"HSE06": "under 490", "DD-PBE0": "under 500", "r²SCAN": "under 430", "PBEsol": "under 360"}, "axis_in_HSE06": "0.89 0.41 -0.20"}, "agreement_between_methods": {"about": "Each is against HSE06. The overlap is 1 − Σ|s − s′|/Σ(|s| + |s′|) over all atoms, and is 1 where their spins are the same. The counts and the mean are over the shells above that have a principal value of 5 MHz or more in HSE06, and the mean is of the changes' sizes, in the principal value whose axis lies nearest to that of HSE06's largest. DD-PBE0 has nearly HSE06's share of exact exchange in this host, so their agreement is little test.", "DD-PBE0": {"overlap_of_the_atoms'_spins": 1.0, "shells_with_the_same_sign_of_a": "8 of 8", "same_strongest_shell": true, "mean_change_in_the_largest_principal_value_percent": 1}, "r²SCAN": {"overlap_of_the_atoms'_spins": 0.98, "shells_with_the_same_sign_of_a": "8 of 8", "same_strongest_shell": false, "mean_change_in_the_largest_principal_value_percent": 23}, "PBEsol": {"overlap_of_the_atoms'_spins": 0.94, "shells_with_the_same_sign_of_a": "7 of 8", "same_strongest_shell": false, "mean_change_in_the_largest_principal_value_percent": 40}}, "host_crystal": {"space_group": "C2/m", "primitive_cell_Å": ["0.0000 3.0398 0.0000", "-1.3888 0.0000 5.6410", "6.1283 -1.5199 0.0022"], "supercell_matrix": [[-2, -2, -1], [-4, 1, 0], [1, -1, -2]], "nearest_image_Å": 12.6}, "run_times": ["a rough start in PBEsol or PBEsol+U, an HSE06 relaxation, and the couplings in HSE06 and then in the three other methods, in VASP (170 atoms): 11,284 s on 32 vCPUs (Intel Xeon).", "a rough start in PBEsol or PBEsol+U and an HSE06 relaxation of the other state, in VASP (170 atoms): 9,652 s on 32 vCPUs (AMD EPYC)."]}